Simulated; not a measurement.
{"formula": "MoO3", "space_group": "P-1", "property": "relaxed structure and formation energy", "method": {"name": "r²SCAN", "program": "dft", "known_error": "On oxides and halides in our tests, it missed measured formation enthalpies by 0.07 eV per atom and volumes by 1% on average. Its competing phases and elements may have used any of our builds. Put on one zero, their energies agreed within 0.13 meV per atom in nine of ten, but about one magnetic run in fifty ended in another state."}, "notes": ["The hull is built from a list of measured and predicted phases of these elements, in the same method. Most of those were relaxed by a learned potential and then loosely by DFT, which in a few left the potential's cell as it was.", "In our tests the cohesive energies of 22 transition metals missed by 0.4 eV per atom on average, and a compound carries its elements' errors in proportion.", "A label such as Mo1 counts that element's sites, in the structure's order.", "The formation energy is relative to bcc Mo and O₂ molecules.", "The gap in r²SCAN is typically 20 to 30% too narrow, by our tests."], "structure": {"cell": {"a": 7.243, "b": 7.555, "c": 7.821, "alpha": 88.72, "beta": 88.91, "gamma": 88.82}, "sites": [["Mo", "2i", 0.2589, 0.0384, 0.288], ["Mo", "2i", 0.2493, 0.5331, 0.7085], ["Mo", "2i", 0.2508, 0.5419, 0.2129], ["Mo", "2i", 0.241, 0.0296, 0.7925], ["O", "2i", 0.0009, 0.9649, 0.7881], ["O", "2i", 0.0023, 0.4635, 0.2842], ["O", "2i", 0.2072, 0.0506, 0.5031], ["O", "2i", 0.2109, 0.5518, 0.9967], ["O", "2i", 0.2141, 0.2599, 0.7871], ["O", "2i", 0.2102, 0.7604, 0.2763], ["O", "2i", 0.2872, 0.2598, 0.224], ["O", "2i", 0.2891, 0.7605, 0.7133], ["O", "2i", 0.2889, 0.4838, 0.4968], ["O", "2i", 0.2917, 0.9825, 0.0032], ["O", "2i", 0.4975, 0.4634, 0.7884], ["O", "2i", 0.4993, 0.9641, 0.2924]], "relaxed_in": "r²SCAN", "before_relaxation": {"source": "a guess, made by putting other elements into another crystal's structure, and relaxing or resizing it with learned potentials", "space_group": "P-1", "cell": {"a": 7.522, "b": 7.636, "c": 7.726, "alpha": 89.17, "beta": 89.67, "gamma": 89.69}, "sites": [["Mo", "2i", 0.2241, 0.0349, 0.2787], ["Mo", "2i", 0.2303, 0.5323, 0.7136], ["Mo", "2i", 0.27, 0.5351, 0.2162], ["Mo", "2i", 0.2757, 0.0321, 0.7815], ["O", "2i", 0.0035, 0.9757, 0.7748], ["O", "2i", 0.0042, 0.4764, 0.2779], ["O", "2i", 0.2185, 0.0247, 0.5031], ["O", "2i", 0.2254, 0.5261, 0.9962], ["O", "2i", 0.2293, 0.2571, 0.7693], ["O", "2i", 0.2306, 0.7566, 0.2609], ["O", "2i", 0.2702, 0.2564, 0.2371], ["O", "2i", 0.2698, 0.7572, 0.729], ["O", "2i", 0.2747, 0.4932, 0.4962], ["O", "2i", 0.2816, 0.9923, 0.0033], ["O", "2i", 0.4955, 0.4771, 0.7791], ["O", "2i", 0.4967, 0.9752, 0.2763]]}}, "values": {"formation_energy_eV_per_atom": -2.07, "energy_above_hull_meV_per_atom": 0, "cohesive_energy_eV_per_atom": 5.61, "band_gap_eV": 2.03, "gap_is_direct": true, "least_direct_gap_eV": 2.03, "density_g_per_cm3": 4.47, "volume_Å3_per_atom": 13.37, "magnetic_order": "none", "dimensions_of_bonding": 3, "is_polar": false, "nearest_neighbours_Å": {"Mo–O": 1.72}, "neighbours": {"Mo1, Mo2, Mo3 and Mo4": "6 O at 1.72 to 2.28 Å [MoO₆ octahedron, uneven bonds, angles 77 to 104°]", "O1, O2, O11 and O12": "2 Mo at 1.82 to 1.99 Å (152 to 158° apart)", "O3, O4, O5, O6, O7, O8, O9 and O10": "2 Mo (1 at 1.72 to 1.75 and 1 at 2.14 to 2.28 Å) (151 to 162° apart)"}, "shortest_distances_of_other_pairs_Å": {"Mo–Mo": 3.69}, "lowest_mixture_of_other_formulas": [{"formula": "Mo9O26", "space_group": "P2/c", "share_of_atoms": 0.972, "formation_energy_eV_per_atom": -2.093, "structure_is_from": "the Materials Project"}, {"formula": "O2", "space_group": "C2/m", "share_of_atoms": 0.028, "formation_energy_eV_per_atom": -0.028, "structure_is_from": "the Materials Project"}], "energy_above_that_mixture_meV_per_atom": -33}, "measured": ["Measured on MoO3 (orthorhombic alpha-MoO3, Pnma): band gap 3.2 eV.", "Measured on MoO3 (orthorhombic layered, Pnma): band gap 3.0 eV.", "Measured on MoO3 (orthorhombic, Pnma): cohesive energy 2136 kJ/mol (atomization energy at 0 K).", "Measured on MoO3 (rhombic, Pnma): cohesive energy 5.5367 eV per atom (0 K).", "Measured on MoO3 (orthorhombic, Pnma): density 4.71 g/cm³.", "Measured on MoO3 (molybdite, orthorhombic, Pnma): density 4.692 g/cm³ (294 K).", "Measured on MoO3 (Pnma): density 4.7 g/cm³ (298 K).", "Measured on MoO3 (Pnma): formation enthalpy -745.3 kJ/mol (298 K, Kubaschewski thermochemical tables).", "Measured on MoO3 (orthorhombic MoO3 type, Pnma): formation enthalpy -180.3 kcal/mol (298 K).", "Measured on MoO3 (MoO3 type, Pnma): formation enthalpy -745.6 kJ/mol, or -1.932 eV/atom (298 K).", "Measured on MoO3 (orthorhombic alpha-MoO3, Pnma): smallest direct gap 3.2 eV (nanostructure, diffuse reflectance spectroscopy).", "Measured on MoO3 (Pnma): volume 12.69 Å³/atom (diffraction).", "Measured on MoO3 (Pnma): volume 12.68 Å³/atom (diffraction)."], "notes_on_the_results": {"notes": ["DFT reaches this structure both by itself and after a learned potential has taken the relaxation's first steps. No distortion of lower symmetry was looked for, except any that an order of spins or orbitals brings, so the crystal may be unstable against one.", "Through its 6 O, each Mo shares corners with 6 Mo (Mo–O–Mo 151 to 162°).", "The strongest bonds, judged by their lengths, form a three-dimensional network, which would be layers without the Mo–O bonds of 2.27 Å or more.", "Another structure of this formula, one from the Materials Project in space group P2_1/c, is level with the crystal, and has nearly the same volume.", "Another structure of this formula, a measured one (COD 9014987) in space group Pnma, lies 28 meV per atom above the crystal.", "The relaxed crystal is itself among the listed phases, one built by analogy with a form of WO₃.", "No moments survive from a start with parallel spins.", "The band gap is direct, at Γ."]}, "run_times": {"relaxation_and_ground_state": ["The learned potential PET-MAD, first guess at the structure, which DFT may not use (32 atoms): 20 s on 4 vCPUs (AMD EPYC).", "r²SCAN single point, 3 runs (32 atoms): from 12 s (24 k-points, spin-polarised) to 21 s (96 k-points) on 16 vCPUs (AMD EPYC), summing to 47 s.", "r²SCAN relaxation, 2 runs (32 atoms): 19 s (16 k-points, 8 steps) and 25 s (24 k-points, 9 steps) on 16 vCPUs (AMD EPYC).", "r²SCAN single point with band energies, 2 runs (32 atoms, 24 k-points): 10 s (bands at 7 k-points) and 17 s (bands at 68 k-points) on 16 vCPUs (AMD EPYC).", "Together these used 33 vCPU-minutes."]}}